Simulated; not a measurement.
{"fragment": "SiBr3I", "formula": "SiBr3I", "face": "ZrSi₂(021)", "about": "Part of a network of reactions for the thermal atomic layer deposition of ZrSi2 on itself. The slab was cut from the crystal at rev-vdW-DF2's lattice (a = 3.698, b = 14.789, c = 3.674 Å), and is 8.9 Å thick, with its lowest 56% of atoms held and Si outermost. In rev-vdW-DF2 it had the lowest surface energy, by only 2.8%, of 36 endings of 9 low-index faces that aren't polar, each in its smallest cell, at chemical potentials midway between those of the film's equilibria with its two neighbouring solids. In rev-vdW-DF2's tests of this slab with Cl, CO and an adatom, a finer k-mesh than the energies' moved an energy of adsorption by up to 0.02 eV (1.3%), a wider cell (where the site was the same) by 0.03 eV (2.3%), and more held layers by 0.10 eV (7.1%), where the percentages are of those energies' mean size. By rev-vdW-DF2's static energies this ending would take up more Si even at the film's Si-poor limit, so a lone fragment here binds to a face that would probably be partly covered.", "method": "Plane-wave PAW DFT. rev-vdW-DF2 made the structures and vibrations, from starts that learned potentials proposed, and r²SCAN+rVV10, optB88-vdW and RPBE are single points on those structures. optB88-vdW is close kin to rev-vdW-DF2, so their agreement shows little, and RPBE has no dispersion, so it binds large fragments too weakly. A star marks what is adsorbed. Each fragment is alone in its cell on a clean face, where a film that grows is crowded and rough. Energies are electronic, with no zero-point energy unless they say so. The slab is Zr18Si36, with its lowest 30 atoms held, in a cell of 0.92 nm² by 27.5 Å, with a dipole correction. Its k-mesh is 2×2 shifted for structures and 3×3 for energies, which are extrapolated from a Gaussian smearing of 0.2 eV. Each energy had a search for lower electronic states. rev-vdW-DF2's also tested for a magnet, and the other methods have spin only where it found one. Free molecules and solids were relaxed in rev-vdW-DF2 too, in cells and meshes of their own, and each method has one cutoff for them and the slab. Atoms count as bonded within 1.22 times the sum of their covalent radii plus 0.1 Å, and hollows of different stacking aren't told apart. Wavenumbers are with the slab held still, so by the reduced mass the stretch of a bond to one of its atoms is too low, by up to about half where that atom is much the lighter.", "search": "The learned potential PET-MAD relaxed 112 starts, which were made by bringing the free molecule down onto the face, so a form that lies behind a barrier isn't among them. It then tried 96 changes to the lowest. Another learned potential relaxed 144 more starts. DFT relaxed 5 of the proposed structures.", "known_errors": ["Against 9 binding energies of H, O and small molecules on Ru, Rh and Ir, derived from measurements, the mean absolute error was 0.33 eV (29% of the mean size) in rev-vdW-DF2, 0.49 (43%) in r²SCAN+rVV10, 0.33 (29%) in optB88-vdW and 0.29 (25%) in RPBE. In rev-vdW-DF2, all of them were too strong. RPBE's error is mostly that of NH₃ and two alkanes, which it binds too weakly or not at all. In rev-vdW-DF2, 7 differences between them of over 0.2 eV (0.61 on average) were 25% off, and 100% had the right sign. So rev-vdW-DF2 missed our pass mark (0.2 eV and 25%, with differences under 50% off and 85% right in sign). Trends between faces are barely tested. No measured case had a halogen, a precursor or a large ligand, or was on Mo or a compound.", "A random 75 early fragments were searched again, about three times as hard and from another seed. In rev-vdW-DF2 that found a state over 0.1 eV lower (3% of a mean formation energy) in 6 of them, by at most 0.8 eV. The larger ones among them had had about 50 to 65 starts on PET-MAD, where later ones have 112."], "adsorption_energy_eV": {"reaction": "SiBr3I(g) → SiBr3I*", "rev-vdW-DF2": -0.77, "r²SCAN+rVV10": -0.67, "optB88-vdW": -0.86, "RPBE": 0.14, "range": "1.00 eV, 164% of their mean size (0.19 eV without RPBE)", "signs": "differ, but only by RPBE's"}, "formation_energy_eV": {"reaction": "3 HBr(g) + SiH4(g) + HI(g) → SiBr3I* + 4 H2(g)", "rev-vdW-DF2": -3.68, "r²SCAN+rVV10": -3.7, "optB88-vdW": -3.85, "RPBE": -2.41, "range": "1.44 eV, 42% of their mean size (0.17 eV without RPBE)", "signs": "agree"}, "desorption": {"about": "Whole, by detailed balance with an ideal gas, assuming that every collision sticks with no barrier, on 15 sites a nm². It may react sooner. The adsorbate's atoms vibrate harmonically on a rigid slab, with imaginary modes and those under 50 cm⁻¹ raised to that, which understates the entropy of what is loosely bound.", "°C": [200, 300, 400], "rev-vdW-DF2_zero_point_change_on_adsorbing_eV": 0.0, "free_energy_of_adsorption_at_10_Pa_eV": {"rev-vdW-DF2": [0.54, 0.8, 1.06], "r²SCAN+rVV10": [0.64, 0.9, 1.16], "optB88-vdW": [0.45, 0.71, 0.97]}, "log10_rate_constant_per_s": {"rev-vdW-DF2": [9.4, 10.6, 11.4], "r²SCAN+rVV10": [10.4, 11.5, 12.2], "optB88-vdW": [8.4, 9.8, 10.8], "range": [2.0, 1.7, 1.4]}, "unbound_at_this_structure_or_too_weakly_bound_for_a_rate_in": ["RPBE"]}, "in_rev-vdW-DF2": {"bonded": "I to 1 Si and 1 Zr", "bonds_to_the_slab_Å": {"I5–Si(s)": [3.01], "I5–Zr(s)": [3.05]}, "own_bonds_Å": {"Br1–Si2": 2.23, "Si2–Br3": 2.25, "Si2–Br4": 2.25, "Si2–I5": 2.63}, "bader_charge_e": -0.22, "bader_charges_e": {"Br1": -0.61, "Si2": 1.88, "Br3": -0.61, "Br4": -0.61, "I5": -0.26}, "work_function_eV": {"clean": 4.95, "with_it": 4.94}, "d_band_centre_of_the_bonded_atoms_when_clean_eV": 1.31, "largest_move_of_a_slab_atom_Å": 0.16, "wavenumbers_cm-1": "7 15 19 36 36 44 72 76 88 104 110 164 364 417 440", "poses_and_their_eV_above_it_on_the_structures_mesh": [["I to 1 Si and 1 Zr", 0.0], ["I to 1 Si and 1 Zr", 0.12], ["I to 1 Zr", 0.12]], "structure_Å": "Br1 0.00 0.00 5.75; Si2 -0.69 0.46 3.68; Br3 -0.76 2.69 3.41; Br4 -2.78 -0.32 3.42; I5 0.94 -0.63 1.91; Zr(s) 0.11 -0.08 -0.97; Si(s) 2.41 -1.62 -0.51"}, "run_times": ["a search for a fragment's poses with the learned potential PET-MAD (59 atoms): 802 s on 16 vCPUs (Intel Xeon).", "relaxations with a learned potential, and not DFT (59 atoms): 17 s on one shared H100.", "rev-vdW-DF2 relaxation of a slab, 6 runs (54 to 59 atoms): 18 to 335 s each on 16 vCPUs (AMD EPYC, Intel Xeon).", "rev-vdW-DF2 single point on a slab, with a search for lower electronic states, 3 runs (54 to 59 atoms): 10 to 330 s each on 16 vCPUs (AMD EPYC, Intel Xeon).", "r²SCAN+rVV10 single point on a slab, with a search for lower electronic states, 2 runs (54 to 59 atoms): 85 to 227 s each on 16 vCPUs (Intel Xeon).", "optB88-vdW single point on a slab, with a search for lower electronic states, 2 runs (54 to 59 atoms): 75 to 176 s each on 16 vCPUs (Intel Xeon).", "RPBE single point on a slab, with a search for lower electronic states, 2 runs (54 to 59 atoms): 19 to 42 s each on 16 vCPUs (AMD EPYC, Intel Xeon).", "rev-vdW-DF2 force constants of an adsorbate by finite differences in the DFT code (59 atoms): 493 s on 16 vCPUs (Intel Xeon)."]}